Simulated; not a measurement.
{"formula": "BaCuInSe3", "space_group": "Cmcm", "property": "orbital make-up of the electronic states", "method": {"name": "r²SCAN+rVV10, with Löwdin's projections of the states", "program": "our DFT code", "known_error": "In our tests on 61 crystals, our DFT code and VASP agreed within 0.05 eV on a centre and 1 point on a share nine times in ten, but another choice of orbitals often changes a share by 10 to 60% of itself, and typically moves a centre by 0.1 eV, or by 0.3 for an early metal's d and 0.7 for a metal's p."}, "notes": ["Our DFT code projects the states on free atoms' orbitals, made orthogonal by Löwdin's method, and our own script averages over energy, so counts and shares are approximate.", "A shell's centre is the mean energy of the middle 80% of its filled states, over all its element's atoms, and its marks are the means around their 10% and 90% points. Its count includes its share of the bonds, so a formally empty shell has one too.", "Energies are from the valence-band top, and states are counted down to −12 eV, or −17 for Ba 5p, In 5s, In 5p and Se 4p. A shell may have gaps between its marks, so its centre is a mean and needn't be a level. Weight in a distant band can pull a mark far out, and the centre too.", "The shares of the highest filled and the lowest empty state are means over any states that are degenerate with them. Those within 0.3 eV can differ, since a flatter band nearby can outweigh that state.", "The rest of the states lies in shells that aren't named, such as most elements' outer s, or in no orbital, as between the atoms. Most metals' empty p shells aren't projected on, so their neighbours' counts and shares take in part of that weight.", "The empty d shell of Ba is projected on for the shares, and not for the counts.", "The d shell of Ba is wide enough to take in part of the neighbours' states, so its weight in the filled states can be too high.", "These states are calculated without spin–orbit coupling, which would split Ba 5p, In 5p and Se 4p.", "The remaining notes are on the crystal's structure and ground state.", "r²SCAN+rVV10 puts Cu's and Ag's filled d levels too high, so such a compound's gap is typically 0.6 to 1.1 eV too narrow, and can close."], "structure": {"cell": {"a": 4.119, "b": 13.464, "c": 10.62}, "sites": [["Ba", "4c", 0, 0.2519, 0.25], ["Cu", "4c", 0, 0.541, 0.25], ["In", "4a", 0, 0, 0], ["Se", "4c", 0, 0.9384, 0.25], ["Se", "8f", 0, 0.3663, 0.5507]], "relaxed_in": "r²SCAN+rVV10", "starting_structure": "a calculated one from the Open Quantum Materials Database"}, "values": {"filled_shells": {"Ba 5p": {"electrons_per_atom": 6.0, "centre_eV": -13.17, "lower_mark_eV": -13.9, "upper_mark_eV": -12.3}, "Cu 3d": {"electrons_per_atom": 9.8, "centre_eV": -1.57, "lower_mark_eV": -3.1, "upper_mark_eV": -0.5}, "In 5s": {"electrons_per_atom": 1.0, "centre_eV": -6.36, "lower_mark_eV": -12.1, "upper_mark_eV": -3.5}, "In 5p": {"electrons_per_atom": 1.6, "centre_eV": null, "lower_mark_eV": null, "upper_mark_eV": -2.3}, "Se 4p": {"electrons_per_atom": 4.9, "centre_eV": -2.78, "lower_mark_eV": -5.1, "upper_mark_eV": -0.7}}, "shares_within_0.3_eV_of_the_valence_band_top_percent": {"Se 4p": 51, "Cu 3d": 42, "Ba 5d": 3, "In 5p": 1, "the rest": 3}, "shares_within_0.3_eV_of_the_conduction_band_bottom_percent": {"In 5s": 36, "Se 4p": 33, "Ba 5d": 9, "Cu 3d": 5, "In 5p": 1, "the rest": 17}, "shares_of_the_highest_filled_state_percent": {"Se 4p": 55, "Cu 3d": 39, "Ba 5d": 3, "In 5p": 1, "the rest": 1}, "shares_of_the_lowest_empty_state_percent": {"In 5s": 40, "Se 4p": 24, "Ba 5d": 9, "Cu 3d": 2, "the rest": 24}}, "ground_state": {"method": "r²SCAN+rVV10", "program": "our DFT code", "energy_above_hull_meV_per_atom": 48, "magnetic_order": "none"}, "notes_on_the_results": {"notes": ["Part of In 5p lies far down, among the s bands, which pull its lower mark down to −13.6 eV, and can pull its centre too, which comes out at −6.41 eV, so neither is given as a value.", "The highest energy at which Ba 5p holds most of the states is −12.79 eV, with no empty range between that and the next filled states."]}, "run_times": {"this_property": ["Our DFT code, r²SCAN+rVV10 single point with density of states, 2 runs (12 atoms, 192 k-points, 1,176-point k-mesh for the density of states): 40 to 45 s each on 16 vCPUs (AMD EPYC).", "Of these, the runs added for the analysis of the shells (methods run: r²SCAN+rVV10) used 12 vCPU-minutes.", "Of these, the runs added for the analysis of the band edges (methods run: r²SCAN+rVV10) used 11 vCPU-minutes.", "A calculation may also rest on runs that weren't added for it."]}}